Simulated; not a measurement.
{"formula": "SmRh2", "space_group": "Fd-3m", "property": "relaxed structure and ground state", "method": {"name": "r²SCAN-L", "program": "VASP 6.6.1", "in_general": "The crystal is relaxed with density functional theory in VASP, a plane-wave PAW code, using r²SCAN-L, a meta-GGA functional that takes the density's Laplacian in place of the orbitals' kinetic energy, with spin. DFT starts from a learned potential's guess (PET-MAD or PET-OMat) where that lies near the starting structure, and from the starting structure too where the guess goes far. A few collinear magnetic orders are tried wherever a moment survives, and the relaxation keeps the starting symmetry unless such an order lowers it. All this is at 0 K, for perfectly ordered crystals, without zero-point energy, spin–orbit coupling, a Hubbard U or long-range dispersion forces. VASP gives the energies, forces and stresses, and our own optimiser moves the atoms and the cell, with the stress corrected for the finite cutoff. With moments it converges badly in VASP at these settings. In our tests on 16 small magnets a tenth of its runs failed, and only four crystals had a result after four or more hours on 16 CPUs. Four elements that it doesn't take here converged in it to energies that seem too low by over 0.1 eV per atom, and a compound could do the same.", "caveats": ["Holding 4f in the core can leave false steps in formation energy against La and Lu, which keep it in the valence. We haven't measured them in r²SCAN-L. A frozen 4f shell overstates the lanthanides' contraction. In our r²SCAN tests against measured cells, insulators' volumes were typically 2% too large with Pr or Nd and 1 to 2% too small with Dy to Tm, against 0.5% too large with Y, La or Lu.", "In our tests this functional took one or more elements, which it isn't run on, to energies that seem too low by over 0.1 eV per atom. A compound could do the same.", "Our PAW files hold the 4f electrons of Sm in the core, as those of a trivalent ion, so its 4f moments and levels are left out unless a method treats that shell by name."]}, "notes": ["Sm is calculated as trivalent, with its 4f electrons held in the core, so their moment and levels are left out.", "Holding 4f in the core can leave false steps in formation energy against La and Lu, which keep it in the valence. We haven't measured them in r²SCAN-L. A frozen 4f shell overstates the lanthanides' contraction. In our r²SCAN tests against measured cells, insulators' volumes were typically 2% too large with Pr or Nd and 1 to 2% too small with Dy to Tm, against 0.5% too large with Y, La or Lu."], "values": {"volume_Å3_per_atom": 18.33, "density_g_per_cm3": 10.76, "formation_energy_eV_per_atom": -0.706, "band_gap_eV": 0.0, "magnetic_order_without_4f_moments": "none"}, "structure": {"origin_choice": 2, "cell": {"a": 7.606}, "sites": [["Sm", "8a", 0.125, 0.125, 0.125], ["Rh", "16d", 0.5, 0.5, 0.5]], "relaxed_in": "r²SCAN-L", "starting_structure": "a measured one from the Crystallography Open Database", "before_relaxation": {"space_group": "Fd-3m", "origin_choice": 2, "cell": {"a": 7.54}, "sites": [["Sm", "8a", 0.125, 0.125, 0.125], ["Rh", "16d", 0.5, 0.5, 0.5]]}}, "measured": ["Measured at an unlisted temperature: a = 7.540 Å (Zeitschrift für Metallkunde 64, 197, 1973; COD 1538084). The relaxed volume is 2.6% larger."], "notes_on_the_results": {"notes": ["Relaxed SmRh₂: space group Fd-3m, 6 atoms in the primitive cell, 18.33 Å³ per atom, 10.76 g/cm³", "Neighbours: Sm has 12 Rh at 3.15 Å and 4 Sm at 3.29 Å. Rh has 6 Rh at 2.69 Å and 6 Sm at 3.15 Å [icosahedron].", "Formation energy: −0.706 eV per atom, from rhombohedral Sm (space group R-3m) and fcc Rh (space group Fm-3m).", "Magnetism: no moments. No lower state came from starting with parallel spins. Sm's 4f moment is left out, since its 4f electrons are held in the core.", "Band gap (r²SCAN-L): none, so it is a metal. The density of states at the Fermi level, averaged over about 0.1 eV, is 0.50 per eV per atom."]}, "run_times": {"this_calculation": ["The learned potential PET-OMat, first guess at the structure, which DFT may not use (6 atoms): 7 s on 4 vCPUs (AMD EPYC).", "VASP, r²SCAN-L single point, 4 runs (6 atoms): from 80 s (6×6×6 k-mesh, light settings) to 2.8 min (432 k-points) on 4 vCPUs, summing to 8.3 min.", "The learned potential PET-OMat, finite-difference Hessian to precondition DFT's relaxation (6 atoms): 11 s on 4 vCPUs (AMD EPYC).", "VASP, r²SCAN-L relaxation (6 atoms, 6×6×6 k-mesh, 3 steps): 4.5 min on 4 vCPUs (Intel Xeon).", "VASP, r²SCAN-L single point with band energies (6 atoms, 432 k-points, bands at 45 k-points): 3.1 min on 4 vCPUs (Intel Xeon).", "Together these used 65 vCPU-minutes."]}}